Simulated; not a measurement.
{"formula": "BaZn2P2", "space_group": "P-3m1", "property": "Bader charges", "method": {"name": "r²SCAN, with Bader's analysis of the density", "program": "our DFT code", "known_error": "In our tests on over 100 crystals, our DFT code's and VASP's mean charges of an element differed by 0.01 e in the median, and by about 0.3 e at most, in perchlorates, where our DFT code's match a calculation with all the electrons."}, "notes": ["A Bader charge is not an oxidation state: in a salt it's usually smaller, and in an alloy it also counts how the atoms share the space.", "Our own script averages the atoms' charges, and gives any maximum of the density on a bond between two like atoms of a non-metal or metalloid to those atoms."], "caution": "The crystal's structure or ground state is in some doubt; see the notes after the results.", "values": {"mean_charges_e": {"Ba": 1.32, "Zn": 0.62, "P": -1.28}, "mean_basin_volumes_Å3": {"Ba": 26.1, "Zn": 14.8, "P": 27.3}}, "structure": {"cell": {"a": 4.139, "c": 7.444}, "sites": [["Ba", "1a", 0, 0, 0], ["Zn", "2d", "1/3", "2/3", 0.3759], ["P", "2d", "1/3", "2/3", 0.7119]], "relaxed_in": "r²SCAN", "starting_structure": "a calculated one from the Open Quantum Materials Database"}, "ground_state": {"method": "r²SCAN", "program": "our DFT code", "energy_above_hull_meV_per_atom": 43, "magnetic_order": "none"}, "notes_on_the_results": {"notes": ["The remaining notes are on the crystal's structure and ground state.", "The crystal lies 43 meV per atom above another structure of this formula, one built by analogy with a form of BaZn₂As₂, in space group Pnma.", "At its size, the gap in r²SCAN is typically 20 to 40% too narrow, by our tests, and can be under half the real one."]}, "run_times": {"this_property": ["Our DFT code, r²SCAN single point with Bader charges (5 atoms, 405 k-points): 7 s on 4 vCPUs (AMD EPYC)."]}}